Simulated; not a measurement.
{"formula": "MoC4O4F6", "space_group": "P-1", "property": "Bader charges", "method": {"name": "r²SCAN+U+rVV10 (U = 2.7 eV on Mo), with Bader's analysis of the density", "program": "our DFT code", "known_error": "In our tests on over 100 crystals, our DFT code's and VASP's mean charges of an element differed by 0.01 e in the median, and by about 0.3 e at most, in perchlorates, where our DFT code's match a calculation with all the electrons."}, "notes": ["Sites are numbered by element in the order of the structure's list, and are given only where an element's atoms differ by 0.05 e or more.", "A Bader charge is not an oxidation state: in a salt it's usually smaller, and in an alloy it also counts how the atoms share the space.", "Our own script averages the atoms' charges, and gives any maximum of the density on a bond between two like atoms of a non-metal or metalloid to those atoms.", "The remaining notes are on the crystal's structure and ground state.", "r²SCAN+U+rVV10 can choose the wrong magnetic order, or give one to a crystal that really has none."], "caution": "The crystal's structure or ground state is in some doubt; see the notes after the results.", "values": {"mean_charges_e": {"Mo": 1.51, "C": 1.86, "O": -1.24, "F": -0.67}, "charges_of_unlike_sites_e": {"C1": 1.79, "C2": 1.93, "C3": 1.78, "C4": 1.94}, "mean_basin_volumes_Å3": {"Mo": 15.7, "C": 3.8, "O": 15.8, "F": 14.6}}, "structure": {"cell": {"a": 5.689, "b": 7.86, "c": 8.693, "alpha": 85.79, "beta": 83.55, "gamma": 79.98}, "sites": [["Mo", "2i", 0.1737, 0.076, 0.4498], ["C", "2i", 0.0344, 0.8498, 0.2287], ["C", "2i", 0.0403, 0.7701, 0.071], ["C", "2i", 0.3031, 0.7342, 0.6278], ["C", "2i", 0.4825, 0.5956, 0.7084], ["O", "2i", 0.0872, 0.7201, 0.6426], ["O", "2i", 0.1266, 0.1886, 0.6702], ["O", "2i", 0.1892, 0.9422, 0.2417], ["O", "2i", 0.398, 0.8554, 0.5557], ["F", "2i", 0.1379, 0.6024, 0.0817], ["F", "2i", 0.1734, 0.8482, 0.9593], ["F", "2i", 0.1794, 0.2171, 0.9717], ["F", "2i", 0.3416, 0.4764, 0.3964], ["F", "2i", 0.3804, 0.4713, 0.7838], ["F", "2i", 0.413, 0.3259, 0.1925]], "relaxed_in": "r²SCAN+U+rVV10 (U = 2.7 eV on Mo)", "starting_structure": "a measured one from the Crystallography Open Database"}, "ground_state": {"method": "r²SCAN+U+rVV10", "program": "our DFT code", "energy_above_hull_meV_per_atom": 277, "magnetic_order": "antiferromagnetic"}, "notes_on_the_results": {"notes": ["The basins leave out 4% of the cell, where the density is under 0.001 electrons per bohr³.", "The remaining notes are on the crystal's structure and ground state.", "Its volume ends 6% smaller than in the measured structure from which it began. The calculation leaves out thermal and zero-point expansion.", "The gap in r²SCAN+U+rVV10 may be too narrow, but a U on Mo or W can also open a gap in a crystal that is really a metal.", "A U works against bonds between atoms of Mo or W, and favours moments in their place: in our tests with r²SCAN, it removed the pairs of MoO₂'s measured structure, and took the real La₂Mo₂O₇ from 9 to 67 meV per atom above the hull. This crystal has such bonds, so its energy above the hull is probably too high. Here such atoms have moments and lie near enough to bond, so those moments, the structure and any gap may be false."]}, "run_times": {"this_property": ["Our DFT code, r²SCAN+U+rVV10 single point with Bader charges (60 atoms, 60 k-points, spin-polarised): 3.1 min on 16 vCPUs (AMD EPYC)."]}}